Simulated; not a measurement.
{"formula": "SrAu6Ga4", "space_group": "P-6m2", "property": "relaxed structure and formation energy", "method": {"name": "r²SCAN", "program": "dft", "known_error": "On alloys and other crystals with few anions or none in our tests, it missed measured formation enthalpies by 0.05 eV per atom and volumes by 1.5% on average. Its competing phases and elements may have used any of our builds. Put on one zero, their energies agreed within 0.13 meV per atom in nine of ten, but about one magnetic run in fifty ended in another state."}, "notes": ["A learned potential took the relaxation's first steps, and DFT finished it. No distortion of lower symmetry was looked for, except any that an order of spins or orbitals brings, so the crystal may be unstable against one.", "The values with spin–orbit coupling rest on a further run, with no atom moved. All the others leave it out.", "The hull is built from a list of measured and predicted phases of these elements, in the same method. Most of those were relaxed by a learned potential and then loosely by DFT, which in a few left the potential's cell as it was.", "In our tests the cohesive energies of 22 transition metals missed by 0.4 eV per atom on average, and a compound carries its elements' errors in proportion.", "The states at the Fermi level are averaged over about 0.1 eV.", "A label such as Au1 counts that element's sites, in the structure's order.", "The formation energy is relative to fcc Sr (ferromagnetic in r²SCAN, unlike the real metal; the moments lower that metal by about 8 meV per Sr atom), fcc Au and α-Ga.", "Our list of phases has no other structure of this formula, so none was compared."], "structure": {"cell": {"a": 7.419, "c": 4.356}, "sites": [["Sr", "1a", 0, 0, 0], ["Au", "3j", 0.536, 0.464, 0], ["Au", "3k", 0.1979, 0.8021, 0.5], ["Ga", "1c", "1/3", "2/3", 0], ["Ga", "3k", 0.7997, 0.2003, 0.5]], "relaxed_in": "r²SCAN", "before_relaxation": {"source": "a calculated one from the Alexandria database", "space_group": "P-6m2", "cell": {"a": 7.497, "c": 4.425}, "sites": [["Sr", "1a", 0, 0, 0], ["Au", "3j", 0.5361, 0.4639, 0], ["Au", "3k", 0.1978, 0.8022, 0.5], ["Ga", "1c", "1/3", "2/3", 0], ["Ga", "3k", 0.799, 0.201, 0.5]]}}, "values": {"formation_energy_eV_per_atom": -0.383, "energy_above_hull_meV_per_atom": 22, "cohesive_energy_eV_per_atom": 3.45, "band_gap_eV": 0.0, "states_at_fermi_level_per_eV_per_atom": 0.3, "unenhanced_sommerfeld_coefficient_mJ_per_K2_per_mol_of_atoms": 0.7, "density_g_per_cm3": 12.38, "volume_Å3_per_atom": 18.88, "magnetic_order": "none", "formation_energy_with_spin_orbit_eV_per_atom": -0.389, "band_gap_with_spin_orbit_eV": 0.0, "states_at_fermi_level_with_spin_orbit_per_eV_per_atom": 0.3, "dimensions_of_bonding": 3, "is_polar": false, "nearest_neighbours_Å": {"Au–Ga": 2.56, "Sr–Au": 3.35}, "neighbours": {"Sr": "12 Au (6 at 3.35 and 6 at 3.74 Å) and 6 Ga at 3.37 Å", "Au1": "5 Ga (1 at 2.60 and 4 at 2.76 Å), 6 Au (2 at 2.91 and 4 at 3.17 Å) and 2 Sr at 3.74 Å", "Au2": "4 Ga (2 at 2.56 and 2 at 2.79 Å), 6 Au (2 at 3.02 and 4 at 3.17 Å) and 2 Sr at 3.35 Å [distorted cuboctahedron]", "Ga1": "9 Au (3 at 2.60 and 6 at 2.79 Å)", "Ga2": "6 Au (2 at 2.56 and 4 at 2.76 Å), 2 Ga at 2.96 Å and 2 Sr at 3.37 Å"}, "lowest_mixture_of_other_formulas": [{"formula": "AuGa", "space_group": "Pnma", "share_of_atoms": 0.493, "formation_energy_eV_per_atom": -0.219, "structure_is_from": "the Materials Project"}, {"formula": "Sr2Au6Ga3", "space_group": "R-3c", "share_of_atoms": 0.429, "formation_energy_eV_per_atom": -0.605, "structure_is_from": "the Materials Project"}, {"formula": "SrAu5", "space_group": "P6/mmm", "share_of_atoms": 0.078, "formation_energy_eV_per_atom": -0.482, "structure_is_from": "the Materials Project"}], "energy_above_that_mixture_meV_per_atom": 22}, "notes_on_the_results": {"notes": ["The relaxed crystal is itself among the listed phases, one from Alexandria.", "No lower state came from starting with parallel spins."]}, "run_times": {"relaxation_and_ground_state": ["The learned potential PET-MAD, first guess at the structure, which DFT may not use (11 atoms): 10 s on 4 vCPUs (AMD EPYC).", "r²SCAN single point, 5 runs (11 atoms): from 15 s (200 k-points, light settings) to 38 s (588 k-points) on 4 vCPUs (Intel Xeon), summing to 2.1 min.", "r²SCAN relaxation (11 atoms, 225 k-points, 5 steps): 8 s on 16 vCPUs (AMD EPYC).", "r²SCAN single point with band energies (11 atoms, 243 k-points, bands at 116 k-points): 21 s on 16 vCPUs (Intel Xeon).", "r²SCAN single point with density of states (11 atoms, 112 k-points, 896-point k-mesh for the density of states): 35 s on 4 vCPUs (Intel Xeon).", "r²SCAN+SOC single point with density of states (11 atoms, 112 k-points, 896-point k-mesh for the density of states): 17 s on 16 vCPUs (AMD EPYC).", "Together these used 24 vCPU-minutes."]}}